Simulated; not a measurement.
{"formula": "LaRu2Al2B", "space_group": "P4/mmm", "property": "electron–phonon coupling and superconductivity", "method": {"name": "Harmonic phonons and their coupling to the electrons by linear response in r²SCAN, without spin–orbit coupling, and then the isotropic Eliashberg equations, with an assumed μ* of 0.13, the conventional value (arXiv:cond-mat/9604124), which we take at the phonons' root mean square energy", "program": "dft", "known_error": "In our tests on 39 superconductors it gave 0.3 to 5.5 times the measured transition temperature, and typically 1.3 times, on 20 its λ was typically 1.5 times the value inferred from experiment, and a few metals that hardly superconduct, or don't, got transitions of up to 12 K."}, "notes": ["The mesh of phonons stands for a supercell 11 Å wide. The electrons' smearing of 0.4 eV, with which the phonons were calculated, can hide a weak charge-density wave. For the sums over the Fermi surface, the phonons and their coupling were interpolated onto a much denser mesh.", "A transition temperature of zero means that none was found down to 0.1 K."], "caution": "Some of these results are doubtful; see the notes after them.", "structure": {"cell": {"a": 4.213, "c": 5.68}, "sites": [["La", "1a", 0, 0, 0], ["Ru", "2e", 0, 0.5, 0.5], ["Al", "2h", 0.5, 0.5, 0.2498], ["B", "1b", 0, 0, 0.5]], "relaxed_in": "r²SCAN", "starting_structure": "a measured one from the Crystallography Open Database"}, "values": {"electron_phonon_coupling_lambda": 0.23, "lambda_by_the_element_that_moves": {"La": 0.06, "Ru": 0.1, "Al": 0.06, "B": 0.01}, "three_lowest_branches_share_of_lambda_percent": 26, "most_strongly_coupled_share_of_the_zone_that_gives_half_of_lambda_percent": 41, "superconducting_temperature_K": 0.0, "superconducting_temperature_at_other_mu_star_K": {"0.10": 0, "0.16": 0}, "superconducting_temperature_anisotropic_K": 0.0, "sommerfeld_coefficient_with_phonon_enhancement_mJ_per_K2_per_mol_of_formula_units": 5.6, "states_of_both_spins_at_fermi_level_per_eV_per_atom": 0.32, "plasma_energy_eV": 3.1, "root_mean_square_fermi_speed_1e6_m_per_s": 0.43, "coupling_weighted_logarithmic_mean_phonon_energy_meV": 21, "coupling_weighted_root_mean_square_phonon_energy_meV": 28, "lambda_times_mean_square_phonon_energy_meV2": 180, "phonon_energy_below_which_half_of_lambda_lies_meV": 20, "highest_phonon_energy_meV": 84}, "ground_state": {"method": "r²SCAN", "program": "dft", "energy_above_hull_meV_per_atom": 0, "magnetic_order": "none"}, "notes_on_the_results": {"notes": ["With an eighth of the points on the mesh for the Fermi surface, λ comes out 3% lower. The full mesh's density of states is within 3% of the converged one. The phonons' own mesh wasn't refined. At q = (0.5, 0, 0), q = (0.5, 0, 0.5), q = (0.5, 0.5, 0) and q = (0.5, 0.5, 0.5) in the reciprocal axes of the cell that is given, where a distortion would double the primitive cell, the phonons are merely interpolated, so an instability there could be missed."]}, "run_times": {"this_property": ["r²SCAN single point, 2 runs (6 atoms): 3 s (96 k-points) and 8 s (864 k-points) on 4 vCPUs (Intel Xeon 6975P-C).", "r²SCAN relaxation (6 atoms, 392 k-points, 3 steps): 5 s on 16 vCPUs (Intel Xeon).", "r²SCAN DFPT electron–phonon coupling with its ground state, Boltzmann resistivity and Eliashberg equations (6 atoms, 486 k-points, 18-point q-mesh, 9,216-point fine k- and q-mesh): 33 min on 60 vCPUs (Intel Xeon).", "Together these used 33 vCPU-hours."]}}